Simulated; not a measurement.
{"formula": "HgSb2I6", "space_group": "P-31m", "property": "Bader charges", "method": {"name": "r²SCAN+rVV10, with Bader's analysis of the density", "program": "our DFT code", "known_error": "In our tests on over 100 crystals, our DFT code's and VASP's mean charges of an element differed by 0.01 e in the median, and by about 0.3 e at most, in perchlorates, where our DFT code's match a calculation with all the electrons."}, "notes": ["A Bader charge is not an oxidation state: in a salt it's usually smaller, and in an alloy it also counts how the atoms share the space.", "Our own script averages the atoms' charges, and gives any maximum of the density on a bond between two like atoms of a non-metal or metalloid to those atoms.", "The values leave out spin–orbit coupling.", "The remaining notes are on the crystal's structure and ground state.", "With spin–orbit coupling a gap in r²SCAN+rVV10 is usually too narrow, so it needn't be nearer the real one than the gap without."], "caution": "The crystal's structure or ground state is in some doubt; see the notes after the results.", "structure": {"cell": {"a": 7.478, "c": 8.438}, "sites": [["Hg", "1a", 0, 0, 0], ["Sb", "2d", "1/3", "2/3", 0.5], ["I", "6k", 0.3451, 0, 0.2875]], "relaxed_in": "r²SCAN+rVV10", "starting_structure": "a calculated one from the Alexandria database"}, "values": {"mean_charges_e": {"Hg": 0.01, "Sb": 1.03, "I": -0.34}, "mean_basin_volumes_Å3": {"Hg": 40.6, "Sb": 23.3, "I": 48.2}}, "ground_state": {"method": "r²SCAN+rVV10", "program": "our DFT code", "energy_above_hull_meV_per_atom": 94, "magnetic_order": "none"}, "notes_on_the_results": {"notes": ["The basins leave out 8% of the cell, where the density is under 0.001 electrons per bohr³.", "The remaining notes are on the crystal's structure and ground state.", "The crystal's relaxation began in space group C2/m with 9 atoms in the primitive cell, and ended within 0.03 Å of the higher symmetry of space group P-31m.", "The crystal's strongest bonds, judged by their lengths, formed layers before its relaxation, and now form a three-dimensional network.", "At its size, the gap in r²SCAN+rVV10 is typically 20 to 40% too narrow, by our tests, and can be under half the real one."]}, "run_times": {"this_property": ["Our DFT code, r²SCAN+rVV10 single point with Bader charges (9 atoms, 90 k-points): 61 s on 4 vCPUs (Intel Xeon)."]}}